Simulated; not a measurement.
{"formula": "Zr5Pb3S", "space_group": "P6_3/mcm", "property": "surface energy and work function", "of": {"face": "(1 0 -1 0)", "termination": "Pb, with Zr at 0.49 Å beneath it as cut"}, "method": {"name": "r²SCAN on a slab", "program": "dft", "known_error": "In our r²SCAN tests, work functions were 0.2 eV too low on average and up to 0.7 (37 faces of 16 crystals), and five elements' mean surface energies within 21% of measurement; compounds' are untested."}, "notes": ["The surface stress is rough: in our test on one face of a metal, it went from 0.8 to 1.9 N/m with the mesh and the thickness.", "The cut breaks 22.9 Zr–Pb (3.04 to 3.05 Å) and 15.3 Zr–Zr (3.64 Å) bonds per nm², besides 7.6 Pb–Pb (3.50 Å) contacts, for the two new faces together.", "The slab is bare and stoichiometric. A learned potential (PET-OMat) chose its cut and starting positions, from which r²SCAN relaxed it. A reconstruction may have been missed, and no other thickness was tried.", "The values leave out spin–orbit coupling."], "structure": {"cell": {"a": 8.649, "c": 6.06}, "sites": [["Zr", "4d", "1/3", "2/3", 0], ["Zr", "6g", 0.2492, 0, 0.25], ["Pb", "6g", 0.6011, 0, 0.25], ["S", "2b", 0, 0, 0]], "relaxed_in": "r²SCAN", "starting_structure": "a calculated one from the Open Quantum Materials Database", "slab": {"atoms": 36, "thickness_A": 15.0, "surface_cell": {"a": 6.06, "b": 8.65, "gamma": 90.0}}}, "values": {"surface_energy_J_per_m2": 1.45, "work_function_eV": 4.26, "tensile_surface_stress_averaged_over_directions_N_per_m": 3.1, "outer_atoms_move_out_from_slab_middle_A": {"Pb": 0.14}}, "ground_state": {"method": "r²SCAN", "program": "dft", "energy_above_hull_meV_per_atom": 0, "magnetic_order": "none"}, "run_times": {"this_property": ["The learned potential PET-OMat, first guess at the structure, which DFT may not use (18 atoms): 10 s on 4 vCPUs (AMD EPYC).", "The learned potential PET-OMat, screening and relaxations of candidate slabs, 3 runs (at most 112 atoms): from 56 s (1 face) to 3.7 min (11 faces) on 16 vCPUs, summing to 5.6 min.", "r²SCAN relaxation in a fixed cell, 5 runs (cell with vacuum): from 31 s (36 atoms, 25 k-points, 5 steps) to 2.8 min (72 atoms, 15 k-points, 6 steps) on 16 vCPUs (AMD EPYC), summing to 7.0 min.", "r²SCAN single point, 9 runs: from 13 s (18 atoms, 539 k-points) to 2.4 min (90 atoms, 24 k-points, cell with vacuum) on 16 vCPUs (AMD EPYC), summing to 10 min.", "Together these used 6.0 vCPU-hours.", "These runs were for 5 cuts of its faces together."]}}